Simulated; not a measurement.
{"formula": "Ca2Ir3AlSi4", "space_group": "P-4m2", "property": "band gap", "method": {"name": "HSE06, without phonons or spin–orbit coupling", "program": "dft", "known_error": "In our tests HSE06 closed several narrow gaps, of up to 0.3 eV, and an optical one of 0.75 eV. A zero can also be false where the real crystal has a lower symmetry."}, "structure": {"cell": {"a": 4.032, "c": 10.437}, "sites": [["Ca", "2g", 0, 0.5, 0.2537], ["Ir", "1a", 0, 0, 0], ["Ir", "2g", 0, 0.5, 0.6248], ["Al", "1b", 0.5, 0.5, 0], ["Si", "1c", 0.5, 0.5, 0.5], ["Si", "1d", 0, 0, 0.5], ["Si", "2g", 0, 0.5, 0.8575]], "relaxed_in": "r²SCAN", "starting_structure": "a calculated one from the Alexandria database"}, "values": {"band_gap_eV": 0.0, "band_gap_with_spin_orbit_eV": null}, "ground_state": {"method": "r²SCAN", "program": "dft", "energy_above_hull_meV_per_atom": 79, "band_gap_eV": 0.0, "band_gap_with_spin_orbit_eV": 0.0, "magnetic_order": "none"}, "notes_on_the_results": {"notes": ["HSE06 with spin–orbit coupling wasn't run, since so plain a metal would have no gap with it either."]}, "run_times": {"this_property": ["HSE06 single point with band energies (10 atoms, 147 k-points, bands at 10 k-points): 32 s on 16 vCPUs (AMD EPYC)."]}}